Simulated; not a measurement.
{"step": "AlH3* + CoCl2* → AlH3Cl* + CoCl*", "face": "CoAl(110)", "about": "Part of a network of reactions for the thermal atomic layer deposition of CoAl on itself. The slab was cut from the crystal at rev-vdW-DF2's lattice (a = 2.839 Å), and is 6.2 Å thick, with its lowest 50% of atoms held and Al and Co outermost. It's the face that NiAl and RhAl have lowest in rev-vdW-DF2, and its surface energy is 5% above that of CoAl's own lowest, (210), at the middle of the film's range of chemical potentials. In rev-vdW-DF2's tests of this slab with Cl, CO and an adatom, a finer k-mesh than the energies' moved an energy of adsorption by up to 0.02 eV (0.8%), a wider cell (where the site was the same) by 0.006 eV (0.3%), and more held layers by 0.04 eV (1.9%), where the percentages are of those energies' mean size. The clean slab has no moment in rev-vdW-DF2, but r²SCAN+rVV10 has a magnetic state that is 41 meV an atom lower, which isn't used.", "method": "Plane-wave PAW DFT in our DFT code. rev-vdW-DF2 made the structures and vibrations, from starts that learned potentials proposed, and r²SCAN+rVV10, optB88-vdW and RPBE are single points on those structures. optB88-vdW is close kin to rev-vdW-DF2, so their agreement shows little, and RPBE has no dispersion, so it binds large fragments too weakly. A star marks what is adsorbed. Each fragment is alone in its cell on a clean face, where a film that grows is crowded and rough. Energies are electronic, with no zero-point energy unless they say so. The slab is Al32Co32, with its lowest 32 atoms held, in a cell of 0.91 nm² by 22.5 Å, with a dipole correction. Its k-mesh is 2×2 shifted for structures and 3×3 shifted for energies, which are extrapolated from a Gaussian smearing of 0.2 eV. Each energy had a search for lower electronic states. rev-vdW-DF2's also tested for a magnet, and the other methods have spin only where it found one. Wavenumbers are with the slab held still, so by the reduced mass the stretch of a bond to one of its atoms is too low, by up to about half where that atom is much the lighter. Reactants and products are each at their lowest found, and apart, from runs that aren't among those timed here. For a metal complex that any cycle doses, a whole silane, H2, O2, O3 and N2O, that is only among the forms in which it lands from the gas. Atoms count as bonded within 1.22 times the sum of their covalent radii plus 0.1 Å, and hollows of different stacking aren't told apart.", "search": "The learned potential PET-MAD began 36 scans and 80 guesses with the bonds half made, and refined the lowest. Another learned potential climbed from 32 copies of the lowest tops. DFT tried 1 of the lowest paths, and a lower one may exist. Moves between sites and conformers are taken to be faster than the step. One calculator jumped between all these structures, which is the likely cause of any warning on its trajectory's energy.", "known_errors": ["Against 15 barriers of small molecules on Ru, Rh, Ir and NiAl, derived from measurements (three are those of functionals that match molecular beams, one of them RPBE), the mean absolute error was 0.41 eV (46% of the mean size) in rev-vdW-DF2, 0.50 (55%) in r²SCAN+rVV10, 0.35 (39%) in optB88-vdW and 0.16 (18%) in RPBE. On average rev-vdW-DF2 put the 7 from the gas 0.56 eV (77%) too low, the 5 splittings on the surface 0.29 eV (31%) too low and the 3 recombinations 0.28 eV (22%) too high. In rev-vdW-DF2, 29 differences between them of over 0.2 eV (0.87 on average) were 58% off, and 86% had the right sign. So rev-vdW-DF2 missed our pass mark (0.2 eV and 25%, with differences under 50% off and 85% right in sign). RPBE met it. Trends between faces are barely tested. No measured case had a halogen, a precursor or a large ligand, or was on Mo or a silicide.", "In all 26 whole reactions that were checked against tabulated enthalpies (of metal halides, carbonyls and RuO₄), all four methods put the way from the gaseous precursor to the film too far uphill, by a mean 1.6 to 1.9 eV a molecule (47% to 57% of the mean size). Their spread doesn't show this error, and how it's shared among the steps is unknown.", "A random 162 steps were searched again on PET-MAD alone, about three times as hard and from another seed. In rev-vdW-DF2 its top was over 0.1 eV lower (about 14% of a typical barrier) in 24, and that much higher in 11. Only 10 of the lower ones were converged saddles that lead to the products, and those were at most 0.5 eV lower.", "As a test of the program alone, VASP made r²SCAN+rVV10 single points on the same structures for 1099 steps of smaller fragments without spin. Its barriers differed from our DFT code's by a mean 0.004 eV (0.6% of their mean size), and by at most 0.03."], "outcome": "On the lowest proposed path DFT couldn't converge this step's saddle, so the barrier is only an estimate, which may be too high or too low. The top is no stationary point: DFT relaxed it with its reacting coordinates held where PET-MAD's path was highest, and with springs on any other bond within the adsorbate that was about to part. ", "reaction_energy_eV": {"rev-vdW-DF2": -0.36, "optB88-vdW": -0.46, "RPBE": -0.79, "signs": "agree"}, "in_rev-vdW-DF2": {"apart": {"AlH3*": "Al to 2 Al and 2 Co; H to 1 Co (×2)", "CoCl2*": "Co to 2 Al and 2 Co; Cl to 1 Co (×2)", "AlH3Cl*": "Al to 2 Al and 2 Co; Cl to 1 Al; H to 1 Co (×2)", "CoCl*": "Co to 2 Al and 2 Co"}, "at_the_top": {"bonds_to_the_slab_Å": {"Al1–Co(s)": [2.4, 2.5], "Al1–Al(s)": [2.79, 2.97], "H2–Co(s)": [1.53], "H3–Co(s)": [1.54], "Co5–Co(s)": [2.19, 2.35], "Co5–Al(s)": [2.5, 2.62], "Cl6–Al(s)": [2.48], "Cl7–Al(s)": [2.74]}, "own_bonds_Å": {"Al1–H2": 1.89, "Al1–H3": 1.89, "Al1–H4": 1.58, "Co5–Cl6": 2.24, "Al1–Cl7": 2.39, "Co5–Cl7": 2.63}, "bader_charge_e": -0.83, "bader_charges_e": {"Al1": 2.09, "H2": -0.41, "H3": -0.43, "H4": -0.68, "Co5": 0.03, "Cl6": -0.66, "Cl7": -0.77}, "work_function_eV": {"clean": 5.0, "with_it": 5.41}, "d_band_centre_of_the_bonded_atoms_when_clean_eV": -0.72, "moment_of_the_cell_μB": 3.11, "largest_move_of_a_slab_atom_Å": 0.32, "wavenumbers_cm-1": "15 61 87 102 115 128 140 170 210 249 279 298 301 320 491 542 804 856 1735 1777 1902", "structure_Å": "Al1 0.00 0.00 1.92; H2 0.97 1.50 1.30; H3 -1.00 -1.54 1.47; H4 -0.69 0.46 3.27; Co5 4.39 -0.18 1.58; Cl6 5.89 -1.36 2.74; Cl7 2.09 -0.95 2.59; Al(s) -1.91 1.12 -0.06; Al(s) 1.49 -1.26 -0.07; Co(s) 0.58 1.13 -0.12; Co(s) -0.99 -1.20 -0.03; Al(s) 3.01 1.13 -0.05; Al(s) 6.40 -1.27 0.31; Co(s) 3.91 -1.24 -0.27; Co(s) 5.47 1.03 -0.13"}}, "notes": ["In rev-vdW-DF2, optB88-vdW, RPBE the top lies below the reactants or the products, so the barrier is only the rise to the higher of those."], "doubts": ["Some of these results are doubtful; see the notes after them."], "notes_on_the_results": {"doubts": ["CoCl2* has a moment, but r²SCAN+rVV10 would make the whole slab a magnet. So that method ran without spin, and its energy includes rev-vdW-DF2's change with spin, of -0.02 eV.", "CoCl* has a moment, but r²SCAN+rVV10 would make the whole slab a magnet. So that method ran without spin, and its energy includes rev-vdW-DF2's change with spin, of -0.49 eV.", "CoCl* had the program's warning on its electronic state: lower energy magnetic state.", "The top has a moment, but r²SCAN+rVV10 would make the whole slab a magnet. So that method ran without spin, and its energy includes rev-vdW-DF2's change with spin, of -0.53 eV.", "The top had the program's warning on its electronic state: unconfirmed state."]}, "run_times": ["a search for a fragment's poses with the learned potential PET-MAD (68 atoms): 148 s on 16 vCPUs (AMD EPYC).", "a search for a step's saddles with the learned potential PET-MAD (71 atoms): 2,288 s on 16 vCPUs (AMD EPYC).", "rev-vdW-DF2 search for a saddle and its ends in our DFT code, with the learned potential PET-MAD choosing the steps (71 atoms): 4,498 s on 16 vCPUs (AMD EPYC).", "rev-vdW-DF2 relaxation of a slab in our DFT code (64 atoms): 17 s on 16 vCPUs (AMD EPYC).", "rev-vdW-DF2 single point on a slab in our DFT code, with a search for lower electronic states, 4 runs (64 to 71 atoms): 11 to 548 s each on 16 vCPUs (AMD EPYC).", "r²SCAN+rVV10 single point on a slab in our DFT code, with a search for lower electronic states, 2 runs (64 to 71 atoms): 62 to 106 s each on 16 vCPUs (AMD EPYC).", "optB88-vdW single point on a slab in our DFT code, with a search for lower electronic states, 2 runs (64 to 71 atoms): 23 to 432 s each on 16 vCPUs (AMD EPYC).", "RPBE single point on a slab in our DFT code, with a search for lower electronic states, 2 runs (64 to 71 atoms): 15 to 629 s each on 16 vCPUs (AMD EPYC).", "searches for saddles and their ends with a learned potential, and not DFT (71 atoms): 29 s on one shared H100.", "rev-vdW-DF2 force constants of an adsorbate by finite differences in our DFT code, 2 runs (71 atoms): 307 to 414 s each on 16 vCPUs (AMD EPYC)."]}